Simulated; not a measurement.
{"step": "CH3CHCH* → CH3CCH* + H*", "face": "tetragonal MoSi₂(110)", "about": "Part of a network of reactions for the thermal atomic layer deposition of MoSi2 on itself. The slab was cut from the crystal at rev-vdW-DF2's lattice (a = 3.215, c = 7.867 Å), and is 6.8 Å thick, with its lowest 50% of atoms held and Mo and Si outermost. In rev-vdW-DF2 its surface energy is 8% above that of the lowest face that was tried, (112), at chemical potentials midway between those of the film's equilibria with its two neighbouring solids. In rev-vdW-DF2's tests of this slab with Cl, CO and an adatom, a finer k-mesh than the energies' moved an energy of adsorption by up to 0.005 eV (0.2%), a wider cell (where the site was the same) by 0.007 eV (0.3%), and more held layers by 0.04 eV (2.1%), where the percentages are of those energies' mean size. The film is taken to be this form of the crystal, though it may grow in another, or be amorphous.", "method": "Plane-wave PAW DFT in our DFT code. rev-vdW-DF2 made the structures and vibrations, from starts that learned potentials proposed, and r²SCAN+rVV10, optB88-vdW and RPBE are single points on those structures. optB88-vdW is close kin to rev-vdW-DF2, so their agreement shows little, and RPBE has no dispersion, so it binds large fragments too weakly. A star marks what is adsorbed. Each fragment is alone in its cell on a clean face, where a film that grows is crowded and rough. Energies are electronic, with no zero-point energy unless they say so. The slab is Mo28Si56, with its lowest 42 atoms held, in a cell of 1.25 nm² by 25 Å, with a dipole correction. Its k-mesh is 2×2 shifted for structures and 3×3 for energies, which are extrapolated from a Gaussian smearing of 0.2 eV. Each energy had a search for lower electronic states. rev-vdW-DF2's also tested for a magnet, and the other methods have spin only where it found one. Wavenumbers are with the slab held still, so by the reduced mass the stretch of a bond to one of its atoms is too low, by up to about half where that atom is much the lighter. Reactants and products are each at their lowest found, and apart, from runs that aren't among those timed here. Atoms count as bonded within 1.22 times the sum of their covalent radii plus 0.1 Å, and hollows of different stacking aren't told apart.", "search": "The learned potential PET-MAD began 18 scans and 40 guesses with the bonds half made, and refined the lowest, which it also tried at 24 other places. Another learned potential climbed from 32 copies of the lowest tops. DFT tried 3 of the lowest paths, and a lower one may exist. Moves between sites and conformers are taken to be faster than the step. One calculator jumped between all these structures, which is the likely cause of any warning on its trajectory's energy.", "known_errors": ["Against 15 barriers of small molecules on Ru, Rh, Ir and NiAl, derived from measurements (three are those of functionals that match molecular beams, one of them RPBE), the mean absolute error was 0.41 eV (46% of the mean size) in rev-vdW-DF2, 0.50 (55%) in r²SCAN+rVV10, 0.35 (39%) in optB88-vdW and 0.16 (18%) in RPBE. On average rev-vdW-DF2 put the 7 from the gas 0.56 eV (77%) too low, the 5 splittings on the surface 0.29 eV (31%) too low and the 3 recombinations 0.28 eV (22%) too high. In rev-vdW-DF2, 29 differences between them of over 0.2 eV (0.87 on average) were 58% off, and 86% had the right sign. So rev-vdW-DF2 missed our pass mark (0.2 eV and 25%, with differences under 50% off and 85% right in sign). RPBE met it. Trends between faces are barely tested. No measured case had a halogen, a precursor or a large ligand, or was on Mo or a silicide.", "A random 162 steps were searched again on PET-MAD alone, about three times as hard and from another seed. In rev-vdW-DF2 its top was over 0.1 eV lower (about 14% of a typical barrier) in 24, and that much higher in 11. Only 10 of the lower ones were converged saddles that lead to the products, and those were at most 0.5 eV lower.", "As a test of the program alone, VASP made r²SCAN+rVV10 single points on the same structures for 1099 steps of smaller fragments without spin. Its barriers differed from our DFT code's by a mean 0.004 eV (0.6% of their mean size), and by at most 0.03."], "outcome": "The top is a saddle that was converged on DFT's forces, with a negative curvature along its mode. DFT relaxations from its two sides gave the structures before and after it. Those could stop at 0.05 eV/Å, so either may be a shelf and no true minimum.", "top_above_the_reactants_eV": {"rev-vdW-DF2": 0.25, "r²SCAN+rVV10": 0.2, "optB88-vdW": 0.33, "RPBE": 0.4, "range": "0.20 eV, 68% of their mean size (0.13 eV without RPBE)"}, "reaction_energy_eV": {"rev-vdW-DF2": -0.41, "r²SCAN+rVV10": -0.46, "optB88-vdW": -0.38, "RPBE": -0.24, "range": "0.22 eV, 59% of their mean size (0.08 eV without RPBE)", "signs": "agree"}, "rates": {"about": "By transition-state theory, at kT/h over the highest in free energy of the top and the two sides, with no tunnelling, diffusion or count of equivalent paths. Where two fragments meet, a constant is per site, and is to be multiplied by both coverages. The adsorbate's atoms vibrate harmonically on a rigid slab, with imaginary modes and those under 50 cm⁻¹ raised to that, which understates the entropy of what is loosely bound.", "°C": [200, 300, 400], "forward": {"rev-vdW-DF2_zero_point_change_to_the_top_eV": -0.14, "rev-vdW-DF2_prefactor_over_the_top_at_300_°C_per_s": "2.5e+12", "log10_rate_constant_per_s": {"rev-vdW-DF2": [11.1, 11.4, 11.6], "r²SCAN+rVV10": [11.6, 11.8, 11.9], "optB88-vdW": [10.3, 10.7, 11.0], "RPBE": [9.6, 10.1, 10.5], "range": [2.0, 1.7, 1.4], "range_without_RPBE": [1.3, 1.1, 0.9]}}, "backward": {"rev-vdW-DF2_zero_point_change_to_the_top_eV": 0.02, "rev-vdW-DF2_prefactor_over_the_top_at_300_°C_per_s": "3.1e+12", "log10_rate_constant_per_s": {"rev-vdW-DF2": [5.3, 6.6, 7.4], "r²SCAN+rVV10": [5.3, 6.5, 7.4], "optB88-vdW": [4.7, 6.1, 7.0], "RPBE": [5.5, 6.7, 7.6], "range": [0.8, 0.6, 0.6], "range_without_RPBE": [0.6, 0.5, 0.4]}}}, "in_rev-vdW-DF2": {"apart": {"CH3CHCH*": "C to 1 Mo and 1 Si; C to 1 Mo", "CH3CCH*": "C to 1 Mo and 1 Si (×2)", "H*": "H to 1 Mo"}, "along_the_path": {"before": {"eV_against_the_top_on_the_structures_mesh": -0.08, "parting_C3–H4_Å": 1.23, "bonded": "C to 1 Mo and 1 Si (×2); H to 1 Mo"}, "top": {"eV_against_the_top_on_the_structures_mesh": 0.0, "parting_C3–H4_Å": 1.55, "bonded": "C to 1 Mo and 1 Si (×2); H to 1 Mo"}, "after": {"eV_against_the_top_on_the_structures_mesh": -0.55, "parting_C3–H4_Å": 2.73, "bonded": "C to 1 Mo and 1 Si (×2); H to 1 Mo"}}, "at_the_top": {"bonds_to_the_slab_Å": {"C1–Si(s)": [1.86], "C1–Mo(s)": [2.29], "C3–Si(s)": [1.94], "C3–Mo(s)": [2.37], "H4–Mo(s)": [1.78]}, "own_bonds_Å": {"C1–H2": 1.1, "C1–C3": 1.42, "C3–C5": 1.52, "C5–H6": 1.1, "C5–H7": 1.1, "C5–H8": 1.1}, "bader_charge_e": -1.63, "bader_charges_e": {"C1": -0.88, "H2": 0.03, "C3": -0.68, "H4": -0.17, "C5": 0.04, "H6": 0.02, "H7": 0.01, "H8": 0.01}, "work_function_eV": {"clean": 4.45, "with_it": 4.15}, "d_band_centre_of_the_bonded_atoms_when_clean_eV": -0.11, "largest_move_of_a_slab_atom_Å": 0.24, "wavenumbers_cm-1": "607i 155 170 237 295 394 428 446 579 697 767 933 1013 1018 1145 1292 1348 1425 1431 1709 2924 2991 2992 2995", "structure_Å": "C1 0.00 0.00 1.53; H2 -0.57 0.45 2.36; C3 1.38 -0.31 1.68; H4 2.12 1.03 1.42; C5 2.07 -0.45 3.02; H6 1.81 -1.43 3.44; H7 1.74 0.34 3.72; H8 3.17 -0.40 2.92; Si(s) -0.83 -0.83 0.08; Mo(s) 1.07 1.35 0.02; Si(s) 1.95 -1.32 0.12"}}, "run_times": ["a search for a fragment's poses with the learned potential PET-MAD (92 atoms): 515 s on 16 vCPUs (Intel Xeon).", "a search for a step's saddles with the learned potential PET-MAD (92 atoms): 1,258 s on 16 vCPUs (AMD EPYC).", "rev-vdW-DF2 search for a saddle and its ends in our DFT code, with the learned potential PET-MAD choosing the steps (92 atoms): 1,004 s on 16 vCPUs (AMD EPYC).", "rev-vdW-DF2 relaxation of a slab in our DFT code (84 atoms): 23 s on 16 vCPUs (AMD EPYC).", "rev-vdW-DF2 single point on a slab in our DFT code, with a search for lower electronic states, 3 runs (84 to 92 atoms): 23 to 375 s each on 16 vCPUs (AMD EPYC).", "r²SCAN+rVV10 single point on a slab in our DFT code, with a search for lower electronic states, 2 runs (84 to 92 atoms): 89 to 116 s each on 16 vCPUs (AMD EPYC).", "optB88-vdW single point on a slab in our DFT code, with a search for lower electronic states, 2 runs (84 to 92 atoms): 34 to 65 s each on 16 vCPUs (AMD EPYC).", "RPBE single point on a slab in our DFT code, with a search for lower electronic states, 2 runs (84 to 92 atoms): 36 to 37 s each on 16 vCPUs (AMD EPYC).", "searches for saddles and their ends with a learned potential, and not DFT (92 atoms): 22 s on one shared H100.", "rev-vdW-DF2 force constants of an adsorbate by finite differences in our DFT code, 2 runs (92 atoms): 284 to 486 s each on 16 vCPUs (AMD EPYC)."]}